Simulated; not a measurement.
{"formula": "BiMnO3", "space_group": "Pnma", "property": "vacancy", "of": {"defect": "Bi vacancy", "charge": 0}, "method": {"name": "r²SCAN+U (U = 1.7 eV on Mn) supercell, relaxed in a fixed cell", "program": "dft", "known_error": ""}, "notes": ["It is in a ferromagnetic supercell of 80 atoms that repeats every 11.0 Å.", "In the compound the chemical potential of Bi is at most its element's, and wherever it is lower, the vacancy costs less by as much.", "Only the neutral defect was calculated, though in a crystal with a gap a charged one may cost less.", "The values leave out spin–orbit coupling.", "The remaining notes are on the crystal's structure and ground state.", "In our tests on oxides, the gap in r²SCAN with a U missed measured ones by 0.5 eV on average, and was about as often too wide as too narrow.", "r²SCAN+U can choose the wrong magnetic order, or give one to a crystal that really has none."], "values": {"formation_energy_with_its_atom_put_in_its_element_eV": 2.29, "element_as": "rhombohedral Bi (space group R-3m)", "change_of_net_moment_muB": -3.0}, "structure": {"cell": {"a": 5.671, "b": 7.669, "c": 5.569}, "sites": [["Bi", "4c", 0.0389, 0.25, 0.4972], ["Mn", "4a", 0, 0, 0], ["O", "4c", 0.4715, 0.25, 0.6014], ["O", "8d", 0.2116, 0.5457, 0.6713]], "relaxed_in": "r²SCAN+U (U = 1.7 eV on Mn)", "starting_structure": "a calculated one from the Materials Project"}, "ground_state": {"method": "r²SCAN+U", "program": "dft", "energy_above_hull_meV_per_atom": 32, "magnetic_order": "ferromagnetic"}, "notes_on_the_results": {"notes": ["Relaxing moves the nearest atoms: 6 O by between 0.02 Å inwards and 0.46 Å outwards. The distances that shorten by 0.4 Å or more, to under 3.6 Å, are 5 Bi–O from 2.78 to 2.25 Å, 7 Bi–O from 2.78 to 2.34 Å and 1 O–O from 3.04 to 2.63 Å.", "The crystal's gap in r²SCAN+U is 0.42 eV, and the vacancy leaves 1.0 empty states in it, about 0.2 eV above the valence band (from −0.1 to 0.3 eV in this cell).", "If Bi's charge in the crystal is +3, as was assumed, its vacancy leaves three holes. A U can hold them on single atoms, so relaxations were started with them on chosen atoms, and with none chosen. In the lowest, they go partly to 1 Mn at 3.2 Å, 1 Mn at 3.4 Å, 1 Mn at 6.3 Å and 1 Mn at 6.4 Å from the empty site. The moment within those atoms' spheres is 3.0 to 3.1 μB, against 3.4 in the crystal. Of the three starts, two ended in that state. The start with none chosen ended with them on no single atom with a U, 0.08 eV higher. No start put a lone hole on a single anion. Other placements may be lower.", "Relaxed again without the vacancy, the supercell stays 0.17 eV above the undistorted crystal, so the vacancy is set against the undistorted one, with only 0.05 eV taken off for that. One Bi lies 7.7 Å away, about as far as the supercell reaches, yet its bond to one O, which is 6.3 Å from the defect, goes from 2.40 to 2.64 Å. So the distortion may be that of the defect and its copies together, and a lone one's may differ. A learned potential (PET-OMat) gave DFT its first guess, and found no other low minimum by pushing the atoms around this vacancy. Four further starting structures for DFT had a new bond between two of the vacancy's anions, or one anion moved into the empty site. Those gave no clearly lower form. Also relaxed: the same site from a starting structure with an anion in the empty site, 0.10 eV higher (its largest move is O's 0.60 Å and its shortest new contact is Bi–O at 2.20 Å); the same site from a starting structure with an anion in the empty site, 0.26 eV higher (its largest move is O's 0.52 Å, its shortest new contact is Bi–O at 2.25 Å and its highest filled level lies about 0.2 eV above the valence band); the same site from a starting structure with bonded anions, 2.58 eV higher (its largest move is O's 1.01 Å and its shortest new contact is O–O at 1.45 Å); the same site from a starting structure with bonded anions, 2.69 eV higher.", "The remaining notes are on the crystal's structure and ground state.", "Another structure of this formula, one from the Materials Project in space group C2/c, lies 11 meV per atom below the crystal."]}, "run_times": {"this_property": ["The learned potential PET-OMat, relaxations of a supercell with a vacancy (79 atoms, 1 defect position): 63 s on 16 vCPUs (Intel Xeon).", "r²SCAN+U relaxation in a fixed cell, 16 runs (2×2×2 k-mesh, spin-polarised): from 2.9 min (79 atoms, 16 steps) to 15 min (79 atoms, 20 steps) on 16 vCPUs, summing to 1.9 h.", "r²SCAN+U single point (20 atoms, 32 k-points, spin-polarised): 22 s on 4 vCPUs (Intel Xeon).", "r²SCAN+U single point, 4 runs (spin-polarised): from 45 s (20 atoms, 192 k-points) to 6.1 min (79 atoms, 48 k-points) on 16 vCPUs, summing to 18 min.", "Together these used 35 vCPU-hours.", "Its runs, timed or not, include those on the perfect crystal, but not any shared ones behind its element's energy."]}}